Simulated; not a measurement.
{"formula": "Ag2BiSbSe4", "space_group": "I-4m2", "property": "relaxed structure and formation energy", "method": {"name": "r²SCAN", "program": "dft", "known_error": "On compounds other than oxides and halides in our tests, it missed measured formation enthalpies by 0.06 eV per atom and volumes by 1.6% on average. Its competing phases and elements may have used any of our builds. Put on one zero, their energies agreed within 0.13 meV per atom in nine of ten, but about one magnetic run in fifty ended in another state."}, "notes": ["A learned potential took the relaxation's first steps, and DFT finished it. No distortion of lower symmetry was looked for, except any that an order of spins or orbitals brings, so the crystal may be unstable against one.", "The hull is built from a list of measured and predicted phases of these elements, in the same method. Most of those were relaxed by a learned potential and then loosely by DFT, which in a few left the potential's cell as it was.", "In our tests the cohesive energies of 22 transition metals missed by 0.4 eV per atom on average, and a compound carries its elements' errors in proportion.", "Without spin–orbit coupling, which lowers free atoms of Tl, Pb, Bi and Po, the cohesive energy is too high.", "A label such as Ag1 counts that element's sites, in the structure's order.", "Our list of phases has no other structure of this formula, so none was compared.", "The relaxed crystal is itself among the listed phases, one from the Materials Project.", "r²SCAN puts Cu's and Ag's filled d levels too high, so such a compound's gap is typically 0.6 to 1.1 eV too narrow, and can close."], "caution": "Some of these results are doubtful; see the notes after them.", "structure": {"cell": {"a": 5.76, "c": 11.784}, "sites": [["Ag", "2a", 0, 0, 0], ["Ag", "2c", 0, 0.5, 0.25], ["Bi", "2b", 0, 0, 0.5], ["Sb", "2d", 0, 0.5, 0.75], ["Se", "4e", 0, 0, 0.2494], ["Se", "4f", 0, 0.5, 0.5065]], "relaxed_in": "r²SCAN", "before_relaxation": {"source": "a calculated one from the Materials Project", "space_group": "I-4m2", "cell": {"a": 5.832, "c": 11.727}, "sites": [["Ag", "2a", 0, 0, 0], ["Ag", "2c", 0, 0.5, 0.25], ["Bi", "2b", 0, 0, 0.5], ["Sb", "2d", 0, 0.5, 0.75], ["Se", "4e", 0, 0, 0.2479], ["Se", "4f", 0, 0.5, 0.5051]]}}, "values": {"formation_energy_eV_per_atom": -0.233, "energy_above_hull_meV_per_atom": 49, "cohesive_energy_eV_per_atom": 2.82, "band_gap_eV": 0.0, "states_at_fermi_level_per_eV_per_atom": 0.08, "unenhanced_sommerfeld_coefficient_mJ_per_K2_per_mol_of_atoms": 0.19, "density_g_per_cm3": 7.32, "volume_Å3_per_atom": 24.44, "magnetic_order": "none", "formation_energy_with_spin_orbit_eV_per_atom": -0.201, "band_gap_with_spin_orbit_eV": 0.0, "states_at_fermi_level_with_spin_orbit_per_eV_per_atom": null, "dimensions_of_bonding": 3, "is_polar": false, "nearest_neighbours_Å": {"Sb–Se": 2.87, "Ag–Se": 2.88, "Bi–Se": 2.88}, "neighbours": {"Ag1": "6 Se (4 at 2.88 and 2 at 2.94 Å) [AgSe₆ octahedron]", "Ag2": "6 Se (4 at 2.88 and 2 at 3.02 Å) [AgSe₆ octahedron]", "Bi": "6 Se (4 at 2.88 and 2 at 2.95 Å) [BiSe₆ octahedron]", "Sb": "6 Se (2 at 2.87 and 4 at 2.88 Å) [SbSe₆ octahedron]", "Se1": "3 Ag (2 at 2.88 and 1 at 2.94 Å), 2 Sb at 2.88 Å and 1 Bi at 2.95 Å", "Se2": "1 Sb at 2.87 Å, 3 Ag (2 at 2.88 and 1 at 3.02 Å) and 2 Bi at 2.88 Å"}, "lowest_mixture_of_other_formulas": [{"formula": "AgBiSe2", "space_group": "R-3m", "share_of_atoms": 0.5, "formation_energy_eV_per_atom": -0.322, "structure_is_from": "the Materials Project"}, {"formula": "AgSbSe2", "space_group": "C2/c", "share_of_atoms": 0.5, "formation_energy_eV_per_atom": -0.242, "structure_is_by_analogy": true}], "energy_above_that_mixture_meV_per_atom": 49}, "notes_on_the_results": {"notes": ["The values with spin–orbit coupling rest on a further run, with no atom moved. All the others leave it out. In our tests on four compounds of Pb, formation energies lay 0.12 eV per atom below measured enthalpies on average without the coupling, and 0.03 below with it. Its states at the Fermi level have no value with spin–orbit coupling, since the further runs, on their own k-points, don't agree well enough with the ground state.", "The states at the Fermi level are averaged over about 0.1 eV. Its bands overlap so little that this average may be what gives it most of them, so they and the Sommerfeld coefficient are only rough.", "Through its 6 Se, Ag1 shares edges with 4 Ag, 4 Bi and 4 Sb, and corners with 4 Ag (Ag–Se–Ag 177°) and 2 Bi. Through its 6 Se, Ag2 shares edges with 4 Ag, 4 Bi and 4 Sb, and corners with 4 Ag (Ag–Se–Ag 180°) and 2 Sb. Through its 6 Se, Bi shares edges with 8 Ag and 4 Sb, and corners with 2 Ag and 4 Bi (Bi–Se–Bi 177°). Through its 6 Se, Sb shares edges with 8 Ag and 4 Bi, and corners with 2 Ag and 4 Sb (Sb–Se–Sb 180°).", "The formation energy is relative to fcc Ag, rhombohedral Bi, rhombohedral Sb and trigonal Se.", "No moments survive from a start with parallel spins.", "It has no gap, as the valence and conduction bands overlap, by at least 0.09 eV.", "With spin–orbit coupling it has no gap, as the valence and conduction bands overlap by at least 0.15 eV. Without it there is none, as they overlap by at least 0.09 eV. The two overlaps come from different k-points, so a change in them needn't all be the coupling's."]}, "run_times": {"relaxation_and_ground_state": ["The learned potential PET-MAD, first guess at the structure, which DFT may not use (8 atoms): 14 s on 4 vCPUs (AMD EPYC).", "r²SCAN single point, 5 runs (8 atoms): from 5 s (75 k-points, light settings) to 26 s (256 k-points) on 4 vCPUs (Intel Xeon), summing to 60 s.", "r²SCAN relaxation, 2 runs (8 atoms): 28 s (200 k-points, 4 steps) and 30 s (5×5×5 k-mesh, 5 steps) on 4 vCPUs (Intel Xeon).", "r²SCAN single point with band energies, 5 runs (8 atoms, 147 k-points): from 13 s (bands at 71 k-points) to 91 s (bands at 340 k-points) on 4 vCPUs, summing to 2.7 min.", "r²SCAN single point with density of states (8 atoms, 5×5×5 k-mesh, 10×10×10 k-mesh for the density of states): 45 s on 4 vCPUs (Intel Xeon Platinum 8175M).", "r²SCAN+SOC single point with density of states (8 atoms, 5×5×5 k-mesh, 10×10×10 k-mesh for the density of states): 6.2 min on 4 vCPUs (Intel Xeon 6975P-C).", "r²SCAN+SOC single point with band energies (8 atoms, 5×5×5 k-mesh, bands at 12 k-points): 17 s on 4 vCPUs (AMD EPYC 9R45).", "Together these used 49 vCPU-minutes."]}}